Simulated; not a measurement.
{"formula": "Hf3SnO8", "space_group": "P2", "property": "point defect", "of": {"defect": "interstitial Hf"}, "method": {"name": "r²SCAN supercell at one k-point, searched from several starting structures in PBEsol, corrected for its size, and set against HSE06's band edges", "program": "VASP 6.6.1, with our DFT code for the band edges and the permittivity, and pydefect 0.10.1 for the correction", "known_error": "This sort of defect wasn't checked systematically, but donors' levels deeper than 0.1 eV were 0.4 eV from measured ones on average, and anion vacancies' 0.6 eV; formation energies were 0.5 eV off for Schottky and Frenkel pairs, nearly all in halides, and a like calculation of neutral oxygen vacancies was 0.8 eV off."}, "notes": ["Charges from +4 to +2 were calculated, in a supercell of 96 atoms whose images lie 11.3 Å apart. There, at one mean-value k-point, away from Γ, VASP relaxed ten defect structures with PBEsol, and then, with r²SCAN, the best at each charge that the defect held. A relaxation stops, often at its first step in the second functional, once it is predicted to gain under 4 meV more in the first or 8 meV in the second, and that gain is counted. One that runs out of steps may have up to 50 meV left. The size correction (after Kumagai and Oba) uses a static permittivity of 17 to 21 by axis.", "Where Hf has a partly filled d or f shell, its levels are less sure, since r²SCAN misplaces such a shell.", "The remaining notes are on the crystal's structure and ground state.", "The gap in r²SCAN is typically 20 to 30% too narrow, by our tests."], "caution": "Some of these results are doubtful; see the notes after them.", "values": {"host_band_gap_eV": 5.51, "stable_charges": [4, 2], "further_charges_may_be_stable": true, "transition_levels": [{"charges": "+4/+2", "above_valence_band_eV": 2.99, "below_conduction_band_eV": 2.52}], "formation_energy_with_fermi_level_at_valence_band_top_eV": {"+4": -7.69, "+3": -4.46, "+2": -1.7}, "formation_energy_with_fermi_level_in_mid_gap_eV": 3.33, "growth_for_these_energies": {"favours_the_defect": "most", "chemical_potentials_from_elements_at_0_K_eV": {"Hf": -5.8}, "in_equilibrium_with": ["the phases into which the crystal would decompose, in its place", "elemental Sn", "solid HfO₂ from the Materials Project", "solid SnO₂ from the Materials Project"]}, "opposite_growth": {"chemical_potentials_from_elements_at_0_K_eV": {"Hf": -9.21}, "in_equilibrium_with": ["the phases into which the crystal would decompose, in its place", "O₂ gas at 1000 K and 1 bar", "solid HfO₂ from the Materials Project"], "adds_to_formation_energy_eV": 3.41}, "capture_of_a_carrier": {"charge_before": 2, "captures": "hole", "zero_phonon_line_eV": 2.75, "relaxation_energy_eV": 1.09, "mean_phonon_energy_meV": 65, "huang_rhys_factor": 16.8, "classical_barrier_to_nonradiative_capture_eV": 0.63, "emission_peak_if_radiative_eV": 1.66, "emission_width_at_300_K_eV": 0.68}}, "structure": {"cell": {"a": 4.882, "b": 5.728, "c": 5.217, "beta": 90.51}, "sites": [["Hf", "1a", 0, 0, 0], ["Hf", "1b", 0, 0.6424, 0.5], ["Hf", "1c", 0.5, 0.4998, 0], ["Sn", "1d", 0.5, 0.1474, 0.5], ["O", "2e", 0.2208, 0.7115, 0.83], ["O", "2e", 0.231, 0.9239, 0.329], ["O", "2e", 0.2729, 0.4225, 0.3251], ["O", "2e", 0.2752, 0.2105, 0.8249]], "relaxed_in": "r²SCAN", "starting_structure": "a calculated one from the Materials Project"}, "ground_state": {"method": "r²SCAN", "program": "our DFT code", "energy_above_hull_meV_per_atom": 34, "magnetic_order": "none"}, "notes_on_the_results": {"notes": ["Aligned by the mean electrostatic potential, HSE06's valence-band top lies 0.75 eV below r²SCAN's, and its conduction-band bottom 0.34 eV above r²SCAN's, whose gap is 4.41 eV with the supercell's settings. These values leave out spin–orbit coupling, which hardly changes the ground state's gap. Unless it is said below, a deep level stays put while those edges move, so its depth changes by that edge's shift.", "The level (+4/+2) takes more than one electron at once (negative U), and there the charge +3 lies 0.24 eV higher. It isn't known whether the defect can turn negative.", "At a charge of +4, it has 6 O at 1.99 to 2.09 Å. At a charge of +2, it has 6 O at 2.01 to 2.24 Å.", "These energies put the crystal 34 meV per atom above its competing phases of other formulas, so it is taken as level with them, which narrows the chemical potentials' range or fixes them. From its element at 0 K, whatever else that would form, it costs 5.80 eV less.", "At a charge of +2 the defect can capture a hole from the valence-band top, which frees 2.75 eV. The atoms then move, by 2.7 amu^½ Å in mass-weighted distance, and give 1.09 eV to phonons, so the emission peaks at 1.66 eV. Of that relaxation, 0.31 eV is the correction for the cell's size, mostly for the ions' polarisation beyond it. The motion and its forces are only those within the cell. By the forces that set off that motion, the phonons' mean energy is 65 meV, and so the Huang–Rhys factor is 17. That makes the band 0.63 eV wide at half its height in the cold, and 0.68 eV at 300 K. The two states' parabolas cross 0.63 eV up, which is the classical barrier to capture without light. Any error in HSE06's gap passes into these energies. This capture is at the level (+3/+2), 2.75 eV above the valence-band top and 2.75 eV below the conduction-band bottom. That isn't among the levels above, since the state at a charge of +3 misses being stable by 0.24 eV where it comes nearest. In that state, with one unpaired electron and 37% of the atoms' spin on one Sn, it has 6 O at 1.99 to 2.17 Å. Stiff modes rule the phonons' mean energy, so the Huang–Rhys factor is a lower bound. The hole is taken from its band's edge, though by this method it first traps itself in this crystal, by 0.74 eV, which would lower the zero-phonon line by as much. In our tests in GaN, this method's emission peaks were 0.15 to 0.9 eV too low.", "These further numbers aren't settled. With a calculated band mass of 1.1 free-electron masses, a hydrogen-like model would bind the electron at a charge of +1 by roughly 0.17 eV.", "Whether a charge more negative than +2 is stable isn't known, since that turns on an energy that this method can't give.", "These numbers aren't settled, and are only for information. With the Fermi level at the valence-band top, the formation energy came out at 3.64 eV or less at a charge of +1 and 9.10 eV or less at 0. A bound isn't a run's energy, but that of the next charge with a weakly bound carrier added.", "O₂ is taken as no richer than at 1000 K and 1 bar, and all else is at 0 K. With the Fermi level less than 1.92 eV above the valence-band top its energy is below zero, so it would form until it had pushed the Fermi level back.", "The size correction reaches 2.2 eV, so the energy at a charge of +4 is less sure. Each charge's spin was chosen at a k-point that splits degenerate levels, and in PBEsol unless another came close there, so a higher one may be the true one. Only its likeliest places were calculated, so a lower one may have been missed. Only the nearest neighbours are listed, so longer bonds may be left out. HSE06 often makes so wide a gap too narrow, by a few tenths of an eV or, in the widest, by over 2 eV, so levels may lie further from one edge or both than is given, and one just inside the true gap may be missed. The edges' error also passes into the formation energies of charged states, and of those with a shallow or localised carrier."]}, "run_times": {"this_property": ["Our DFT code, r²SCAN single point (12 atoms, 72 k-points): 16 s on 4 vCPUs (Intel Xeon Platinum 8488C).", "Our DFT code, HSE06 single point with band energies (12 atoms, 36 k-points, bands at 2 k-points): 48 s on 16 vCPUs (AMD EPYC).", "Our DFT code, r²SCAN single point with band energies (12 atoms, 128 k-points, bands at 4 k-points): 18 s on 4 vCPUs (Intel Xeon 6975P-C).", "Our DFT code, r²SCAN DFPT Γ-point phonons, permittivity and Born charges with their ground state (12 atoms, 72 k-points, further k-points of its own for the field's response): 28 s on 16 vCPUs (AMD EPYC).", "pydefect, finite-size charge corrections, 15 runs: 2 to 4 s each on 4 vCPUs, summing to 35 s.", "Its runs, timed or not, include those on the perfect crystal, and any on an element, but not those behind its hull of competing phases."]}}